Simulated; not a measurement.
{"formula": "V2FeRuSb2", "space_group": "Pm", "property": "Bader charges", "method": {"name": "r²SCAN, with Bader's analysis of the density", "program": "our DFT code", "known_error": "In our tests on over 100 crystals, our DFT code's and VASP's mean charges of an element differed by 0.01 e in the median, and by about 0.3 e at most, in perchlorates, where our DFT code's match a calculation with all the electrons."}, "notes": ["Sites are numbered by element in the order of the structure's list, and are given only where an element's atoms differ by 0.05 e or more.", "A Bader charge is not an oxidation state: in a salt it's usually smaller, and in an alloy it also counts how the atoms share the space.", "Our own script averages the atoms' charges, and gives any maximum of the density on a bond between two like atoms of a non-metal or metalloid to those atoms.", "Electrons between the atoms, as in an electride, count as an atom's unless the density has a maximum there.", "The values leave out spin–orbit coupling.", "The remaining notes are on the crystal's structure and ground state.", "r²SCAN puts the magnetic metals Cr, Fe and Co too low in energy beside many of their compounds, so one that has been made can seem unstable, most of all where that element is among its competing phases.", "r²SCAN can give a metal moments that are too large, or that the real one lacks, and can choose the wrong order."], "caution": "The crystal's structure or ground state is in some doubt; see the notes after the results.", "values": {"mean_charges_e": {"V": 1.06, "Fe": -0.55, "Ru": -1.1, "Sb": -0.24}, "charges_of_unlike_sites_e": {"V1": 1.0, "V2": 1.06, "V3": 1.09, "V4": 1.09, "V5": 1.06, "V6": 1.1, "V7": 1.03, "V8": 1.06, "Sb1": -0.12, "Sb2": -0.35, "Sb3": -0.25, "Sb4": -0.23, "Sb5": -0.35, "Sb6": -0.22, "Sb7": -0.01, "Sb8": -0.36}, "mean_basin_volumes_Å3": {"V": 11.7, "Fe": 14.5, "Ru": 20.0, "Sb": 23.0}}, "structure": {"cell": {"a": 7.256, "b": 4.176, "c": 13.913, "beta": 99.91}, "sites": [["V", "1a", 0, 0, 0], ["V", "1a", 0.2454, 0, 0.7504], ["V", "1a", 0.493, 0, 0.5016], ["V", "1a", 0.746, 0, 0.2438], ["V", "1b", 0.001, 0.5, 0.5016], ["V", "1b", 0.2445, 0.5, 0.2443], ["V", "1b", 0.4981, 0.5, 0.002], ["V", "1b", 0.7521, 0.5, 0.7524], ["Fe", "1a", 0.1847, 0, 0.5634], ["Fe", "1a", 0.6846, 0, 0.0629], ["Fe", "1a", 0.9375, 0, 0.8134], ["Fe", "1b", 0.1855, 0.5, 0.0612], ["Ru", "1a", 0.4313, 0, 0.3089], ["Ru", "1b", 0.4347, 0.5, 0.8128], ["Ru", "1b", 0.6845, 0.5, 0.5643], ["Ru", "1b", 0.9348, 0.5, 0.3087], ["Sb", "1a", 0.1233, 0, 0.3799], ["Sb", "1a", 0.3705, 0, 0.1191], ["Sb", "1a", 0.6329, 0, 0.8785], ["Sb", "1a", 0.8825, 0, 0.6292], ["Sb", "1b", 0.1164, 0.5, 0.8764], ["Sb", "1b", 0.363, 0.5, 0.623], ["Sb", "1b", 0.6225, 0.5, 0.375], ["Sb", "1b", 0.8714, 0.5, 0.1188]], "relaxed_in": "r²SCAN", "starting_structure": "a calculated one from the Open Quantum Materials Database"}, "ground_state": {"method": "r²SCAN", "program": "our DFT code", "energy_above_hull_meV_per_atom": 57, "magnetic_order": "antiferromagnetic"}, "notes_on_the_results": {"notes": ["The remaining notes are on the crystal's structure and ground state.", "The ground state's bands, in r²SCAN, touch or overlap only slightly, and that functional can close a real gap."]}, "run_times": {"this_property": ["Our DFT code, r²SCAN single point with Bader charges (48 atoms, 126 k-points, spin-polarised): 26 min on 16 vCPUs (AMD EPYC)."]}}